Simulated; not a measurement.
{"formula": "InAs", "space_group": "F-43m", "property": "a dopant's or impurity's charge states, levels and formation energy", "of": {"defect": "I on As's site"}, "series": ["Guests on As's site in InAs (F-43m)", "I on As's site in different crystals"], "results": {"r²SCAN+rVV10": {"method": {"name": "r²SCAN+rVV10 supercell at one k-point, searched from several starting structures in PBEsol, corrected for its size, and set against HSE06's band edges, with the energies of the states that are stable or nearly so from a larger supercell of 128 atoms at four k-points", "program": "VASP 6.6.1 for the supercells and the alignment of the band edges, and our DFT code for the host's permittivities, gap in HSE06 and competing phases, with our own scripts for the search, the relaxations and the size correction", "known_error": "As it's run here, against 16 measured levels of s and p elements on a site (12 in Si or Ge), this method was 0.09 eV off on average, or 7% of the gap (34% at worst), where guessing mid-gap is 31% off. That passed our mark. It gave no value for 2 more. For impurities of all sorts it missed our pass mark in Ge, since it lacked over a fifth of the levels and it often mistook the change from one guest to another: 29 levels were 24% of the gap off on average, and mostly too high. The tests of the method as it's run here weren't blind: the calculation, and our rules for which values count, were refined after results on those cases had been seen, though nothing was fitted to them. Formation energies were checked only for 8 interstitial 3d metals in Si, and were 0.43 eV (16%) from measured ones on average, and mostly too low.", "formation_energies": "They are VASP's, all lowered by 0.05 eV, which is our DFT code's difference from it on single points at a charge of +2, each with its own elements. That is because VASP's PAW files here are lighter."}, "values": {"host_band_gap_in_HSE06_eV": 0.43, "stable_charges": [2, 1, 0], "further_charges_may_be_stable": true, "transition_levels": [{"charges": "+2/+1", "rests_on": "a hydrogen-like model with r²SCAN's band mass", "above_valence_band_eV": 0.41, "below_conduction_band_eV": 0.01, "kind": "shallow donor"}, {"charges": "+1/0", "rests_on": "a hydrogen-like model with r²SCAN's band mass", "above_valence_band_eV": 0.42, "below_conduction_band_eV": 0.0, "kind": "shallow donor"}], "formation_energy_with_fermi_level_at_valence_band_top_eV": {"+2": -0.02, "+1": 0.4, "0": 0.82}, "formation_energy_with_fermi_level_in_mid_gap_eV": 0.41, "growth_for_these_energies": {"favours_the_defect": "most", "chemical_potentials_from_elements_at_0_K_eV": {"I": -1.06, "As": -0.72}, "in_equilibrium_with": ["I₂ gas at 1000 K and 1 bar", "elemental In"]}}, "bader_charges": {"method": "Bader's partition of r²SCAN+rVV10's density in our DFT code, on VASP's structures and spins, in units of e. They are usually much smaller than formal charges.", "by_the_cell's_charge": {"+2": {"guest": -0.47, "atom_that_it_replaces": -0.84, "nearest_neighbours": [{"element": "In", "count": 4, "mean_charge": 0.86, "in_the_perfect_crystal": 0.84}]}}}, "second_code": {"method": "Our DFT code repeated the stable states in r²SCAN+rVV10 as single points on VASP's structures and spins, with its own PAW files and its own energies of the elements. It then searched each for a lower electronic state, with the spin free and the atoms held. The structures, the band edges, any change in a larger supercell and any hydrogen-like estimate are taken from the first calculation, so those aren't checked.", "formation_energy_from_the_elements_in_mid_gap": {"VASP_eV": 0.12, "dft_eV": 0.07, "difference_as_percent": -42.1}, "search_by_charge": {"+2": "It found no state more than 0.05 eV lower."}}}, "HSE06": {"method": {"name": "HSE06 supercell at one k-point, with the atoms relaxed from where r²SCAN+rVV10 left them after a search in PBEsol, and corrected for its size, with r²SCAN+rVV10's changes of energy in a larger supercell of 128 atoms at four k-points", "program": "Our DFT code, after the semilocal runs in VASP 6.6.1, with our own scripts for the search, the relaxations and the size correction", "known_error": "As it's run here, against 18 measured levels of s and p elements on a site (13 in Si or Ge), this method was 0.08 eV off on average, or 9% of the gap (36% at worst), and mostly too high, where guessing mid-gap is 32% off. That passed our mark. For impurities of all sorts it missed our pass mark in Ge, since it lacked over a fifth of the levels and it often mistook the change from one guest to another: 30 levels were 24% of the gap off on average, and mostly too high. The tests of the method as it's run here weren't blind: the calculation, and our rules for which values count, were refined after results on those cases had been seen, though nothing was fitted to them."}, "values": {"host_band_gap_eV": 0.43, "stable_charges": [2, 1, 0], "further_charges_may_be_stable": true, "transition_levels": [{"charges": "+2/+1", "rests_on": "a hydrogen-like model with r²SCAN's band mass", "above_valence_band_eV": 0.42, "below_conduction_band_eV": 0.01, "kind": "shallow donor"}, {"charges": "+1/0", "rests_on": "a hydrogen-like model with r²SCAN's band mass", "above_valence_band_eV": 0.43, "below_conduction_band_eV": 0.0, "kind": "shallow donor"}]}}, "DD-RSH-CAM": {"method": {"name": "DD-RSH-CAM supercell at one k-point, with the atoms relaxed from where r²SCAN+rVV10 left them after a search in PBEsol, and corrected for its size, with r²SCAN+rVV10's changes of energy in a larger supercell of 128 atoms at four k-points", "program": "Our DFT code, after the semilocal runs in VASP 6.6.1, with our own scripts for the search, the relaxations and the size correction", "known_error": "As it's run here, against 16 measured levels of s and p elements on a site (13 in Si or Ge), this method was 0.10 eV off on average, or 10% of the gap (42% at worst), and mostly too high, where guessing mid-gap is 31% off. That passed our mark. It gave no value for 2 more. For impurities of all sorts it missed our pass mark in Ge, since it lacked over a fifth of the levels and it often mistook the change from one guest to another: 30 levels were 23% of the gap off on average, and mostly too high. The tests of the method as it's run here weren't blind: the calculation, and our rules for which values count, were refined after results on those cases had been seen, though nothing was fitted to them."}, "values": {"host_band_gap_eV": 0.53, "stable_charges": [2, 1, 0], "further_charges_may_be_stable": true, "transition_levels": [{"charges": "+2/+1", "rests_on": "a hydrogen-like model with r²SCAN's band mass", "above_valence_band_eV": 0.52, "below_conduction_band_eV": 0.01, "kind": "shallow donor"}, {"charges": "+1/0", "rests_on": "a hydrogen-like model with r²SCAN's band mass", "above_valence_band_eV": 0.53, "below_conduction_band_eV": 0.0, "kind": "shallow donor"}]}}}, "agreement": "The functionals r²SCAN+rVV10, HSE06 and DD-RSH-CAM agree that this defect can turn positive (a donor level), and that it is stable at a charge of +2, +1 and 0. A level counts here however deep it is, and needn't dope the crystal. Further charges may be stable in each. Of the levels that can be compared, (+2/+1) differs most: r²SCAN+rVV10, HSE06 and DD-RSH-CAM make it shallow by the same hydrogen-like model, and differ by 3% of the gap. These results aren't independent: the hybrids start from r²SCAN+rVV10's structures and spins, or from each other's, and try no other charge, and r²SCAN+rVV10 takes HSE06's band edges.", "formation_energy_from_the_elements_in_mid_gap": {"about": "The guest comes from its element at 0 K, and any atom that it replaces returns to its own, so no compound limits their chemical potentials. The Fermi level is in the middle of HSE06's gap, and each method has its own lowest charge there. The elements have r²SCAN's structures and magnetic orders in each method, but for weak moments and moves worth under 0.05 eV, and any change that r²SCAN found in a larger supercell is added in each. Unless it's noted otherwise, the r²SCAN and rev-vdW-DF2 values are VASP's, shifted by our DFT code's difference from it on single points in r²SCAN. The HSE06 value comes from the same code and supercells as its levels, with no dispersion forces. The rev-vdW-DF2 value comes from single points in VASP on r²SCAN's structures and spins, at each charge within 0.5 eV of the lowest in r²SCAN. HSE06's and rev-vdW-DF2's formation energies haven't been checked against measurements.", "r²SCAN+rVV10": {"program": "VASP, shifted towards our DFT code", "charge": 2, "energy_eV": 0.07}, "HSE06": {"program": "our DFT code", "charge": 2, "energy_eV": 0.05, "by_charge_with_fermi_level_at_valence_band_top_eV": {"+2": -0.38}}, "rev-vdW-DF2": {"program": "VASP, shifted towards our DFT code", "charge": 2, "energy_eV": 0.09}, "agreement": {"on_the_sign": "too near zero to tell", "spread_eV": 0.04}}, "explaining_quantities": {"about": "These are for the first supercell, and the charges that came out stable, except those whose energy is only an estimate. Each functional relaxes from the last one's structure, and stops once it's predicted to gain under 8 meV more (16 in r²SCAN, after its first step), so distances may be a few hundredths of an Å off its own minimum, or still the last one's. One k-point can split bonds that should be equal, by as much as 6% for a soft centre in a narrow gap, and so a splitting of that size doesn't show a real distortion. A guest's move off its site may be false too. Orbitals are Kohn–Sham ones at the supercell's one k-point, which misses the band edges, and count from that functional's own valence-band top with no correction for the cell's charge, so they aren't transition levels. The nearest atoms needn't all be bonded.", "host_band_edges_on_r²SCAN+rVV10's_structure_with_the_mean_potentials_aligned": {"r²SCAN+rVV10": {"valence_band_top_eV": 0.0, "conduction_band_bottom_eV": 0.13}, "HSE06": {"valence_band_top_eV": -0.16, "conduction_band_bottom_eV": 0.26}}, "host_static_permittivity_in_HSE06_principal_values": [14.7, 14.7, 14.7], "r²SCAN+rVV10": {"moments_and_shares": "within VASP's atomic spheres", "nearest_atoms_of_the_replaced_atom_Å": {"In": [2.63, 2.63, 2.64, 2.64]}, "by_charge": {"+2": {"no_atom_moved_in_this_functional": true, "nearest_atoms_Å": {"In": [2.99, 3.01, 3.06, 3.07]}, "guest_off_its_site_Å": 0.04, "largest_move_of_a_host_atom_Å": 0.41, "the_cell's_moment_μB": 0, "highest_filled_orbital": {"eV": -0.21, "percent_on_the_guest": 1}, "lowest_empty_orbital": {"eV": 1.43, "percent_on_the_guest": 2}}}}, "HSE06": {"moments_and_shares": "Hirshfeld's and Voronoi's, in our DFT code", "nearest_atoms_of_the_replaced_atom_Å": {"In": [2.63, 2.63, 2.64, 2.64]}, "by_charge": {"+2": {"nearest_atoms_Å": {"In": [3.01, 3.03, 3.07, 3.08]}, "guest_off_its_site_Å": 0.04, "largest_move_of_a_host_atom_Å": 0.42, "the_cell's_moment_μB": 0, "highest_filled_orbital": {"eV": -0.28, "percent_on_the_guest": 1}, "lowest_empty_orbital": {"eV": 1.83, "percent_on_the_guest": 2}}}}, "DD-RSH-CAM": {"moments_and_shares": "Hirshfeld's and Voronoi's, in our DFT code", "nearest_atoms_of_the_replaced_atom_Å": {"In": [2.63, 2.63, 2.64, 2.64]}, "by_charge": {"+2": {"no_atom_moved_in_this_functional": true, "nearest_atoms_Å": {"In": [2.99, 3.01, 3.06, 3.07]}, "guest_off_its_site_Å": 0.04, "largest_move_of_a_host_atom_Å": 0.41, "the_cell's_moment_μB": 0, "highest_filled_orbital": {"eV": -0.26, "percent_on_the_guest": 1}, "lowest_empty_orbital": {"eV": 1.91, "percent_on_the_guest": 2}}}}}, "structure": {"host": {"relaxed_in": "r²SCAN+rVV10", "relaxed_by": "our DFT code", "cell": {"a": 6.082}, "sites": [["In", "4a", 0, 0, 0], ["As", "4c", 0.25, 0.25, 0.25]], "starting_structure": "a measured one from the Crystallography Open Database"}, "defect_in_r²SCAN+rVV10": {"supercell_vectors_Å": [[9.123, 0.0, -9.123], [0.0, 9.123, -9.123], [9.123, 9.123, 0.0]], "the_16_nearest_atoms_from_the_guest_by_charge_Å": {"+2": [["In", -1.75, -1.7, -1.74], ["In", 1.77, -1.68, 1.77], ["In", 1.75, 1.82, -1.73], ["In", -1.73, 1.82, 1.76], ["As", 0.05, -3.03, -3.06], ["As", -3.06, -3.03, 0.05], ["As", 3.07, -3.03, -0.03], ["As", -0.03, -3.02, 3.08], ["As", 3.06, 0.01, -3.05], ["As", -3.05, 0.01, 3.07], ["As", -3.07, 0.09, -3.07], ["As", -3.06, 3.11, -0.05], ["As", -0.05, 3.11, -3.06], ["As", 3.09, 0.1, 3.09], ["As", 3.08, 3.11, 0.08], ["As", 0.08, 3.11, 3.08]]}}}, "notes": {"on all the methods": ["Charges from +2 to 0 were calculated, in a supercell of 54 atoms whose images lie 12.9 Å apart. There, at one mean-value k-point, away from Γ, VASP relaxed 15 defect structures with PBEsol, and then, with r²SCAN+rVV10, the best at each charge that the defect held. A relaxation stops, often at its first step in the second functional, once it is predicted to gain under 4 meV more in the first or 8 meV in the second (16 after its first step), and that gain is counted. One that runs out of steps may have up to 50 meV left. The size correction (after Kumagai and Oba) uses a static permittivity of 14.7, from our DFT code's perturbation theory with HSE06. Of the structures in PBEsol, 4 began from random distortions, at a charge of +2. Where PBEsol left other forms near the best there, the lowest few were relaxed in r²SCAN+rVV10 too. That stage found no clearly lower state that is counted.", "No run was made at a negative charge, since the search stops where PBEsol shows no level of the defect's own for more electrons, so such a state isn't ruled out.", "With so narrow a gap in r²SCAN the bands are far from parabolic, so the band mass is rough, and so is a shallow level's depth.", "Only the nearest neighbours are listed, so longer bonds may be left out.", "Every value leaves out spin–orbit coupling, which in r²SCAN+rVV10 narrows the host's gap by 0.11 eV (80%).", "The host was relaxed with its symmetry kept. On a coarser k-mesh that both codes took, VASP's gap with the supercell's PAW files differs from our DFT code's in HSE06 by −0.006 eV (−1.5%), and in DD-RSH-CAM by −0.042 eV (−7.8%). The conduction-band bottom is set by our DFT code's gap, so depths below it from VASP's cells would change by as much against VASP's own.", "DD-RSH-CAM's share of exact exchange comes from the electronic permittivity in HSE06, since r²SCAN nearly closes the gap, and wasn't made self-consistent. Fitted to the screening in the random-phase approximation on r²SCAN's bands, its inverse range is 1.17 Å⁻¹.", "Spin–orbit coupling closes the host's gap in r²SCAN, or nearly does, and may invert its bands, so that gap's change may understate how far the edges move.", "The search can still miss a lower structure. In 91 settled defects of a random sample, twelve further random starting structures at each charge that they held lowered the least energy at some Fermi level by over 0.1 eV in 11, in r²SCAN's first supercell. The median of those falls was 0.4 eV (17% of the gap), and the largest 1.9 eV. Counting unstable charges too, 27 of 424 states fell by over 0.1 eV. This record's values include no such further random structures.", "To scale any error here, 0.1 eV is 23% of this crystal's gap in HSE06. The tests and other runs of ours that the methods' notes cite mostly used earlier builds of the programs."], "on r²SCAN+rVV10": ["Aligned by the mean electrostatic potential, HSE06's valence-band top lies 0.16 eV below r²SCAN+rVV10's, and its conduction-band bottom 0.14 eV above r²SCAN+rVV10's, whose gap is 0.13 eV with the supercell's settings. Unless it is said below, a deep level stays put while those edges move, so its depth changes by that edge's shift.", "With r²SCAN+rVV10, VASP also relaxed the states that are stable or nearly so in a larger supercell, of 128 atoms whose images lie 17.2 Å apart, and corrected them likewise. That changed their energies by −0.03 eV at +2. In that cell they and the perfect crystal were last relaxed with four k-points in place of one, which by itself changed their energies by up to 0.01 eV. The results include those changes, while the structures are the first cell's. Any other charge takes the change of the nearest one that was repeated. Counting from the valence-band top, the first cell alone gave (+2/+1) shallow, about 0.012 eV from the conduction-band bottom by a hydrogen-like model; (+1/0) shallow, under 0.01 eV from the conduction-band bottom by a hydrogen-like model.", "The level (+2/+1) is shallow: no deeper state of its electron was found by a search that began in PBEsol, and a hydrogen-like model with a calculated band mass of 0.046 free-electron masses binds it by roughly 0.012 eV. The level (+1/0) is shallow: no deeper state of its electron was found by a search that began in PBEsol, and a hydrogen-like model with a calculated band mass of 0.046 free-electron masses binds it by under 0.01 eV.", "At a charge of +2, it has 4 In at 2.99 to 3.07 Å, where As had 4 In at 2.63 Å.", "I₂ is taken as no richer than at 1000 K and 1 bar, and all else is at 0 K. With the Fermi level less than 0.01 eV above the valence-band top its energy is below zero, so it would form until it had pushed the Fermi level back.", "The supercell's shape and volume were held, and the strain around this I reaches its images, so the formation energies may be too high or too low.", "The chemical potentials rest on energies at 0 K in r²SCAN+rVV10, by our DFT code, of the elements, the host and any competing phases, each relaxed within its symmetry and searched for lower magnetic states in small cells. Those phases were picked from lists of known and predicted crystals by earlier calculations and learned potentials' estimates, so one may have been missed. Unmeasured cells that seem to be only the host with a little of the guest weren't counted."], "on HSE06": ["Our DFT code then relaxed the perfect cell and three of the defect's structures in HSE06, on the same lattice but without dispersion forces. The perfect cell's atoms hardly moved. The valence-band top is the perfect cell's highest level, moved by HSE06's step from its k-point to the true top, and the gap of 0.4 eV is HSE06's by our DFT code.", "At each structure's end our DFT code searched for a lower electronic state, with the net spin free. The atoms were held in that search, so it can miss a state that is lower only once they have moved. For the states that count it found none more than 0.03 eV lower.", "With r²SCAN+rVV10, VASP also relaxed the states that are stable or nearly so in a larger supercell, of 128 atoms whose images lie 17.2 Å apart, and corrected them likewise. That changed their energies by −0.03 eV at +2. In that cell they and the perfect crystal were last relaxed with four k-points in place of one, which by itself changed their energies by up to 0.01 eV. HSE06 wasn't run in that cell, and its energies at those charges are given the same changes. Any other charge takes the change of the nearest one that was repeated.", "As the Fermi level rises through the gap, the defect's charge goes from +2 to +1, then 0. (+2/+1) is shallow: no deeper state of its electron was found, and a hydrogen-like model with a calculated band mass of 0.046 free-electron masses binds it by roughly 0.012 eV. (+1/0) is shallow: no deeper state of its electron was found, and a hydrogen-like model with a calculated band mass of 0.046 free-electron masses binds it by under 0.01 eV. No negative state was found to be stable in the gap.", "Counting from the valence-band top, the study from r²SCAN+rVV10's energies, in the same gap, has (+2/+1) shallow, about 0.012 eV from the conduction-band bottom by a hydrogen-like model; (+1/0) shallow, under 0.01 eV from the conduction-band bottom by a hydrogen-like model.", "At a charge of +2, it has 4 In at 3.01 to 3.08 Å, where As had 4 In at 2.63 Å.", "The defect's own relaxation in HSE06 gained 0.01 eV at +2, 0.01 eV at +1 and 0.01 eV at 0.", "A shallow level's depth isn't the hybrid's own, since the model takes the mass and permittivity that the study in r²SCAN used."], "on DD-RSH-CAM": ["Our DFT code then relaxed the perfect cell and three of the defect's structures in DD-RSH-CAM, on the same lattice but without dispersion forces. The perfect cell's atoms hardly moved. The valence-band top is the perfect cell's highest level, moved by DD-RSH-CAM's step from its k-point to the true top, and the gap of 0.5 eV is DD-RSH-CAM's by our DFT code. DD-RSH-CAM's share of exact exchange falls from 100% at short range to 8% at long range, which is the inverse of the crystal's electronic permittivity, and is half way between at 0.4 Å.", "At each structure's end our DFT code searched for a lower electronic state, with the net spin free. The atoms were held in that search, so it can miss a state that is lower only once they have moved. For the states that count it found none more than 0.03 eV lower.", "With r²SCAN+rVV10, VASP also relaxed the states that are stable or nearly so in a larger supercell, of 128 atoms whose images lie 17.2 Å apart, and corrected them likewise. That changed their energies by −0.03 eV at +2. In that cell they and the perfect crystal were last relaxed with four k-points in place of one, which by itself changed their energies by up to 0.01 eV. DD-RSH-CAM wasn't run in that cell, and its energies at those charges are given the same changes. Any other charge takes the change of the nearest one that was repeated.", "As the Fermi level rises through the gap, the defect's charge goes from +2 to +1, then 0. (+2/+1) is shallow: no deeper state of its electron was found, and a hydrogen-like model with a calculated band mass of 0.046 free-electron masses binds it by roughly 0.012 eV. (+1/0) is shallow: no deeper state of its electron was found, and a hydrogen-like model with a calculated band mass of 0.046 free-electron masses binds it by under 0.01 eV. No negative state was found to be stable in the gap.", "Counting from the valence-band top, the study from r²SCAN+rVV10's energies, in HSE06's gap of 0.4 eV, has (+2/+1) shallow, about 0.012 eV from the conduction-band bottom by a hydrogen-like model; (+1/0) shallow, under 0.01 eV from the conduction-band bottom by a hydrogen-like model.", "At a charge of +2, it has 4 In at 2.99 to 3.07 Å, where As had 4 In at 2.63 Å.", "The defect's own relaxation in DD-RSH-CAM gained 0.00 eV at +2, 0.00 eV at +1 and 0.01 eV at 0.", "A shallow level's depth isn't the hybrid's own, since the model takes the mass and permittivity that the study in r²SCAN used."]}, "run_times": ["HSE06 single point, with a search for lower states, in our DFT code (54 atoms): 255 s on 8 vCPUs (AMD EPYC).", "HSE06 relaxation, with a search for lower states, in our DFT code (54 atoms): 146 s on 8 vCPUs (AMD EPYC).", "HSE06 band edges of the host in our DFT code (2 atoms): 5 s on 16 vCPUs (AMD EPYC).", "HSE06 relaxation, with a search for lower states, in our DFT code, 3 runs (54 atoms): 13 to 19 s each on one H200.", "DD-RSH-CAM single point, with a search for lower states, in our DFT code (54 atoms): 230 s on 8 vCPUs (AMD EPYC).", "DD-RSH-CAM relaxation, with a search for lower states, in our DFT code (54 atoms): 110 s on 8 vCPUs (AMD EPYC).", "DD-RSH-CAM band edges of the host in our DFT code (2 atoms): 8 s on 16 vCPUs (AMD EPYC).", "DD-RSH-CAM relaxation, with a search for lower states, in our DFT code, 3 runs (54 atoms): 17 to 23 s each on one H200.", "HSE06 single point of a reference in our DFT code, 2 runs (2 to 4 atoms): 17 to 28 s each on 8 vCPUs (AMD EPYC).", "r²SCAN+rVV10 single point, with a search for lower states, in our DFT code, 2 runs (54 atoms): 44 to 45 s each on 8 vCPUs (AMD EPYC).", "r²SCAN+rVV10 single point of a reference in our DFT code, 2 runs (2 to 4 atoms): 7 to 8 s each on 8 vCPUs (Intel Xeon)."]}